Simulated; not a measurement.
{"formula": "ZrAl", "space_group": "Cmcm", "property": "pair of antisites", "of": {"defect": "Al and Zr on each other's sites", "charge": 0}, "method": {"name": "r²SCAN supercell, relaxed in a fixed cell", "program": "dft", "known_error": "It wasn't checked against measurement; in our tests larger cells changed it by up to 0.52 eV, and may change it by more where the two atoms aren't neighbours or leave their sites."}, "notes": ["Two nearby atoms of unlike elements, from among Al and Zr, were exchanged in a supercell of 48 atoms that repeats every 10.1 Å, and all atoms were relaxed in the fixed cell."], "caution": "The crystal's structure or ground state is in some doubt; see the notes after the results.", "structure": {"cell": {"a": 3.369, "b": 10.904, "c": 4.274}, "sites": [["Zr", "4c", 0, 0.1592, 0.25], ["Al", "4c", 0, 0.4289, 0.25]], "relaxed_in": "r²SCAN", "starting_structure": "a calculated one from the Materials Project"}, "values": {"energy_to_exchange_two_nearby_atoms_eV": 2.25}, "ground_state": {"method": "r²SCAN", "program": "dft", "energy_above_hull_meV_per_atom": 22, "magnetic_order": "none"}, "notes_on_the_results": {"notes": ["The cheapest pair is Al–Zr (2.89 Å), whose exchange takes 2.25 eV.", "The mean distance to the atoms that were nearest to each site goes from 2.82 to 2.90 Å with Zr on Al's site (4 Zr and 3 Al, which end at 2.76 to 3.06 Å) and from 2.93 to 2.99 Å with Al on Zr's site (1 Zr and 6 Al, which end at 2.64 to 3.42 Å). Those atoms are each site's nearest before the swap, and needn't be so afterwards. The distances that shorten by 0.4 Å or more, to under 3.6 Å, are 2 Al–Al from 3.37 to 2.94 Å.", "One Al lies 6.0 Å away, about as far as the supercell reaches, yet its bond to one Zr, which is 4.5 Å from the defect, goes from 3.02 to 3.14 Å. So the distortion may be that of the defect and its copies together, and a lone one's may differ. A learned potential (PET-OMat) gave DFT its first guesses, and found no other low minimum by pushing the atoms around this pair, leaving aside any in which it goes back. Also relaxed: Al–Zr (2.94 Å), 0.04 eV higher; Al–Zr (3.02 Å), 0.09 eV higher.", "The remaining notes are on the crystal's structure and ground state.", "Learned potentials relaxed some other structures of this formula and put them higher, and DFT didn't calculate them, so one may still be lower."]}, "run_times": {"this_property": ["The learned potential PET-OMat, relaxations of a supercell with an antisite pair (48 atoms, 3 defect positions): 23 s on 16 vCPUs (Intel Xeon).", "r²SCAN relaxation in a fixed cell, 4 runs (48 atoms, 16 k-points): from 15 s to 38 s (both of those: 5 steps) on 16 vCPUs (AMD EPYC), summing to 1.9 min.", "r²SCAN single point, 9 runs (48 atoms): from 36 s (16 k-points, spin-polarised) to 2.4 min (144 k-points) on 16 vCPUs (AMD EPYC), summing to 10 min.", "r²SCAN single point, 2 runs (4 atoms): 4 s (192 k-points) and 10 s (1,728 k-points) on 4 vCPUs (AMD EPYC).", "Together these used 3.3 vCPU-hours.", "Its runs, timed or not, include those on the perfect crystal."]}}